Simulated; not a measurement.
{"material": "amorphous SiO₂/largely crystalline HfO₂ with an oxide layer of 75% Ce and 25% Nb", "family": "dipole layers between amorphous silica and largely crystalline hafnia", "design": {"dopant": "Nb", "codopant": "Ce", "share": 75}, "added_cations_1e14_per_cm2": {"Ce": 5.44, "Nb": 1.81}, "method": "Learned potentials made this structure. NEP89 quenched the two films, and PET-MAD relaxed them, and then, with every mass set to 25 u, melted the middle of the stack at 5000 K, held it at 3200 K for 4.5 ps, cooled it to 1400 K in 9 ps and then to 100 K, and relaxed it. r²SCAN at 500 eV (PAW, Γ point, dipole correction) then relaxed it for up to 12 steps, towards 0.12 eV/Å. Atoms tagged 0 stayed where the potentials put them, and those tagged 2 moved as one body. The undoped stacks' and crystalline oxides' values were calculated beforehand in the DFT code, with the same PAW files. A threshold shift is the vacuum step of a blank, which is the same stack with a layer of HfO₂, less this stack's.", "check_against_measurements": "This method missed its check: for six elements, differences between mean shifts were 0.32 V off, where 0.25 was allowed and predicting no change gives 0.44. That supports a large change's direction, and not its size. The other quantities are unchecked. No measured shift was compared for Ce. No measured shift was compared for Nb.", "limits": "There is no silicon channel, gate metal or fixed charge, and the layer was put at the interface by hand. The potentials have no explicit long-range electrostatics. PET-MAD's energies favour large dipoles more than r²SCAN's do, so it probably exaggerates differences between layers. The slab's free faces can set its gap. The melt's height is fixed by an assumed volume for each oxide, which the added thickness mostly repeats.", "note": "This is one small glass. Its step scatters from glass to glass by 0.6 to 1.2 V, depending on the layer, so only the mean of many is a prediction. A state's shares are as the DFT code divides it among the atoms, and another division would give other shares.", "zero_of_the_shifts": "The blank only adds HfO₂ to HfO₂, which should shift nothing, yet its vacuum step lies 0.26 ± 0.05 V from that of the stack with no layer, for an unknown cause. So the zero of these shifts is unsure by about that much, and those from the blank were mostly more negative than the measured ones.", "threshold_shift_of_all_cells_V": {"mean": -0.548, "standard_error": 0.058, "cells": 121, "mean_from_the_stack_with_no_layer": -0.285}, "r2SCAN": {"vacuum_step_hafnia_less_silica_eV": -1.062, "slab_gap_eV": 1.564, "highest_filled_state_shares": {"O": 0.95, "Si": 0.0, "Hf": 0.04, "Ce": 0.0, "Nb": 0.0}, "lowest_empty_state_shares": {"O": 0.04, "Si": 0.0, "Hf": 0.0, "Ce": 0.95, "Nb": 0.0}, "threshold_shift_V": -0.214, "largest_force_left_eV_per_angstrom": 0.387, "dopants": {"Ce": {"effective_coordination_number": 5.02, "oxygen_bond_angstrom": 2.199, "share_of_its_oxygens_on_Si": 0.29, "share_of_its_oxygens_on_Hf": 0.57}, "Nb": {"effective_coordination_number": 4.01, "oxygen_bond_angstrom": 1.882, "share_of_its_oxygens_on_Si": 0.25, "share_of_its_oxygens_on_Hf": 0.12}}, "Si_O_Si_bridges": 43, "oxygens_on_one_Si": 10, "O_O_bonds": 0}, "structure_from_the_learned_potentials": {"cell_angstrom": [10.5, 10.5, 30.0], "elements": "O O O O O O Si O Si Si Si O O O O O Si Si Si O O O O O O Si Si Si O O O Si O O O O Si O O O O Si O O O O Si Si O O Si Si O O Si O O O O O Si Si Si Si O O O Si O O O Si O O Hf O O Hf Hf Hf O O O Hf O O O O Hf O O O Hf O O Hf O O O O Hf O Hf O O Hf O O O O O O Hf Hf Hf O Hf Hf O O O Hf Hf O Hf O O O Hf O Hf O O O O O O O O Hf Hf O O Hf Ce O Ce O O Ce Nb O O Ce O O O O O O Ce O Ce Nb O O O O O", "tags": "0100011001001011101011011001110111101000011011110111000011000001101010102222111211211221221221212221112212222111221111111222111212112121212222111111111111111111111111111", "positions_angstrom": [[2.609, 7.785, 8.462], [10.407, 10.123, 16.28], [5.663, 5.964, 8.679], [4.306, 8.141, 6.514], [8.296, 1.01, 6.35], [5.097, 2.367, 15.008], [8.948, 2.372, 11.265], [8.242, 5.737, 7.674], [5.286, 4.387, 8.613], [0.719, 5.881, 11.411], [10.488, 8.053, 6.628], [6.395, 3.799, 7.603], [4.008, 9.151, 12.132], [2.153, 3.563, 5.894], [5.419, 3.766, 10.082], [1.058, 9.734, 9.831], [1.987, 1.672, 13.632], [8.825, 5.439, 6.187], [1.249, 8.174, 9.312], [3.838, 4.085, 7.951], [1.187, 1.949, 9.8], [9.052, 8.946, 13.234], [0.274, 1.742, 6.184], [7.338, 2.241, 11.15], [1.629, 3.116, 12.935], [6.728, 1.001, 6.68], [0.624, 3.317, 6.428], [7.038, 5.803, 15.318], [7.854, 6.972, 9.889], [9.66, 0.9, 11.024], [6.477, 1.127, 8.308], [5.858, 0.125, 9.498], [8.262, 5.476, 14.227], [4.948, 0.732, 10.738], [5.311, 3.162, 12.554], [6.797, 8.0, 7.698], [0.509, 3.425, 9.543], [1.538, 8.068, 6.11], [9.853, 0.628, 8.378], [2.889, 5.972, 6.438], [6.051, 10.086, 6.257], [1.948, 4.505, 13.708], [9.459, 3.274, 10.013], [4.785, 4.361, 5.534], [7.074, 9.84, 10.224], [3.258, 1.096, 12.821], [4.474, 0.193, 12.229], [0.218, 0.629, 9.754], [9.567, 6.902, 5.89], [1.082, 4.673, 10.39], [4.924, 3.642, 14.021], [8.597, 4.856, 12.747], [9.976, 4.324, 5.858], [4.895, 9.647, 8.578], [7.15, 6.618, 8.491], [6.222, 2.207, 5.697], [1.714, 5.757, 12.687], [0.993, 7.286, 10.654], [7.487, 4.775, 5.425], [0.604, 3.731, 7.982], [3.409, 4.463, 6.417], [5.507, 8.925, 7.26], [6.265, 3.812, 5.983], [6.333, 3.5, 11.364], [5.652, 7.216, 18.605], [0.049, 7.833, 8.279], [7.218, 4.776, 11.861], [2.859, 7.511, 6.878], [9.675, 5.858, 11.999], [9.984, 9.557, 6.279], [5.922, 4.704, 14.744], [9.77, 0.587, 6.771], [8.877, 3.575, 22.561], [1.884, 8.826, 22.568], [7.127, 10.24, 23.047], [3.627, 1.18, 24.575], [0.682, 0.727, 13.471], [3.544, 0.49, 19.061], [1.816, 3.324, 20.417], [5.379, 2.327, 24.149], [6.387, 9.91, 16.224], [7.134, 7.383, 20.735], [3.633, 8.871, 24.527], [0.143, 0.616, 19.312], [5.676, 0.182, 13.388], [1.88, 6.104, 22.759], [7.13, 6.43, 24.571], [1.186, 4.245, 18.649], [7.129, 4.99, 23.045], [1.88, 3.576, 22.564], [3.527, 10.011, 17.238], [5.382, 3.573, 22.562], [3.628, 10.239, 23.05], [5.563, 4.624, 19.017], [8.879, 8.824, 22.565], [7.275, 5.941, 19.227], [0.13, 6.43, 24.573], [5.378, 0.852, 22.761], [7.129, 1.181, 24.571], [9.122, 1.931, 18.811], [0.027, 6.047, 19.104], [3.902, 7.396, 20.558], [8.878, 2.327, 24.146], [3.63, 3.622, 24.521], [3.59, 4.641, 20.735], [1.881, 7.575, 24.151], [1.88, 0.854, 22.76], [0.128, 1.182, 24.573], [3.631, 6.428, 24.571], [3.524, 2.102, 20.574], [1.192, 4.631, 15.112], [7.201, 5.298, 16.857], [0.129, 10.241, 23.049], [3.63, 4.99, 23.045], [8.867, 8.581, 20.451], [0.074, 7.467, 20.66], [5.246, 3.2, 20.481], [3.846, 6.022, 18.967], [0.205, 2.127, 20.715], [0.992, 8.613, 14.524], [6.288, 7.233, 15.335], [5.38, 7.576, 24.147], [1.879, 2.327, 24.149], [0.128, 8.872, 24.524], [5.528, 8.574, 20.468], [3.63, 9.913, 20.824], [7.061, 1.949, 16.667], [8.879, 0.851, 22.759], [1.969, 8.298, 20.545], [5.378, 8.824, 22.562], [4.963, 8.565, 16.998], [7.155, 9.965, 20.867], [5.38, 6.102, 22.756], [0.138, 4.7, 20.931], [7.127, 8.873, 24.521], [1.855, 1.701, 18.628], [7.129, 3.624, 24.523], [8.8, 7.207, 18.886], [0.126, 3.623, 24.52], [0.129, 4.991, 23.046], [8.88, 7.576, 24.15], [8.88, 6.103, 22.759], [1.692, 9.584, 18.992], [8.918, 3.324, 20.428], [8.084, 8.416, 11.416], [0.06, 9.988, 20.972], [7.27, 0.737, 18.741], [7.222, 4.731, 20.933], [6.457, 7.581, 12.434], [1.787, 3.377, 16.788], [6.603, 0.788, 15.039], [3.428, 7.271, 17.418], [0.54, 7.022, 17.354], [4.761, 7.732, 13.536], [8.3, 0.687, 14.509], [2.231, 1.954, 15.215], [3.641, 4.372, 17.32], [9.186, 3.305, 12.625], [3.927, 8.508, 15.174], [1.975, 6.539, 19.501], [1.634, 8.565, 16.677], [8.895, 4.671, 18.954], [5.675, 3.524, 17.031], [10.204, 9.916, 14.422], [9.008, 9.889, 18.887], [7.086, 2.238, 20.398], [3.568, 4.52, 14.001], [5.414, 9.774, 18.821], [5.109, 1.95, 18.63]]}, "structure_after_r2SCAN": {"cell_angstrom": [10.5, 10.5, 30.0], "elements": "O O O O O O Si O Si Si Si O O O O O Si Si Si O O O O O O Si Si Si O O O Si O O O O Si O O O O Si O O O O Si Si O O Si Si O O Si O O O O O Si Si Si Si O O O Si O O O Si O O Hf O O Hf Hf Hf O O O Hf O O O O Hf O O O Hf O O Hf O O O O Hf O Hf O O Hf O O O O O O Hf Hf Hf O Hf Hf O O O Hf Hf O Hf O O O Hf O Hf O O O O O O O O Hf Hf O O Hf Ce O Ce O O Ce Nb O O Ce O O O O O O Ce O Ce Nb O O O O O", "tags": "0100011001001011101011011001110111101000011011110111000011000001101010102222111211211221221221212221112212222111221111111222111212112121212222111111111111111111111111111", "positions_angstrom": [[2.609, 7.785, 8.462], [10.577, 9.565, 15.862], [5.663, 5.964, 8.679], [4.306, 8.141, 6.514], [8.296, 1.01, 6.35], [5.212, 1.959, 14.806], [9.028, 2.236, 11.212], [8.242, 5.737, 7.674], [5.286, 4.387, 8.613], [0.889, 5.713, 11.346], [10.488, 8.053, 6.628], [6.395, 3.799, 7.603], [4.164, 8.936, 11.881], [2.153, 3.563, 5.894], [5.444, 3.74, 10.057], [1.092, 9.653, 9.832], [2.062, 1.318, 13.406], [8.825, 5.439, 6.187], [1.256, 8.107, 9.322], [3.838, 4.085, 7.951], [1.283, 1.834, 9.708], [9.082, 8.448, 12.983], [0.274, 1.742, 6.184], [7.439, 2.114, 10.926], [1.717, 2.785, 12.73], [6.728, 1.001, 6.68], [0.624, 3.317, 6.428], [7.062, 5.488, 15.164], [7.76, 6.958, 9.944], [9.751, 0.798, 10.994], [6.477, 1.127, 8.308], [5.883, 0.11, 9.455], [8.322, 5.304, 14.106], [4.958, 0.712, 10.652], [5.484, 2.906, 12.404], [6.797, 8.0, 7.698], [0.632, 3.323, 9.519], [1.538, 8.068, 6.11], [9.853, 0.628, 8.378], [2.889, 5.972, 6.438], [6.051, 10.086, 6.257], [2.073, 4.151, 13.529], [9.611, 3.226, 10.064], [4.785, 4.361, 5.534], [7.041, 9.759, 10.192], [3.446, 0.838, 12.764], [4.621, -0.024, 12.078], [0.268, 0.543, 9.72], [9.567, 6.902, 5.89], [1.32, 4.543, 10.316], [5.048, 3.27, 13.869], [8.729, 4.639, 12.672], [9.976, 4.324, 5.858], [4.895, 9.647, 8.578], [7.15, 6.618, 8.491], [6.222, 2.207, 5.697], [1.976, 5.508, 12.578], [1.132, 7.148, 10.641], [7.487, 4.775, 5.425], [0.604, 3.731, 7.982], [3.409, 4.463, 6.417], [5.507, 8.925, 7.26], [6.265, 3.812, 5.983], [6.463, 3.37, 11.228], [5.802, 6.747, 18.308], [0.049, 7.833, 8.279], [7.4, 4.608, 11.714], [2.859, 7.511, 6.878], [9.907, 5.541, 11.986], [9.984, 9.557, 6.279], [6.058, 4.289, 14.611], [9.77, 0.587, 6.771], [9.056, 3.051, 22.232], [2.063, 8.302, 22.239], [7.306, 9.716, 22.718], [3.806, 0.656, 24.247], [0.86, 0.28, 13.138], [3.715, -0.011, 18.718], [1.992, 2.811, 20.123], [5.558, 1.803, 23.82], [6.563, 9.492, 15.891], [7.299, 6.895, 20.424], [3.812, 8.347, 24.198], [0.318, 0.133, 19.021], [5.953, -0.101, 13.059], [2.059, 5.58, 22.43], [7.309, 5.907, 24.242], [1.329, 3.77, 18.378], [7.308, 4.466, 22.716], [2.059, 3.052, 22.235], [3.681, 9.559, 16.908], [5.561, 3.049, 22.234], [3.807, 9.715, 22.721], [5.719, 4.148, 18.746], [9.058, 8.3, 22.236], [7.44, 5.462, 18.913], [0.309, 5.907, 24.244], [5.556, 0.329, 22.432], [7.308, 0.657, 24.242], [9.307, 1.449, 18.496], [0.185, 5.585, 18.784], [4.063, 6.896, 20.252], [9.057, 1.804, 23.818], [3.809, 3.098, 24.192], [3.738, 4.133, 20.405], [2.06, 7.051, 23.822], [2.058, 0.33, 22.431], [0.307, 0.658, 24.245], [3.81, 5.905, 24.243], [3.693, 1.586, 20.278], [1.282, 4.277, 14.901], [7.31, 4.898, 16.665], [0.308, 9.717, 22.72], [3.808, 4.466, 22.716], [9.034, 8.086, 20.127], [0.24, 6.971, 20.338], [5.398, 2.693, 20.172], [4.005, 5.551, 18.641], [0.38, 1.623, 20.417], [1.204, 8.096, 14.071], [6.212, 6.836, 15.249], [5.559, 7.052, 23.818], [2.058, 1.803, 23.82], [0.307, 8.348, 24.196], [5.689, 8.076, 20.133], [3.805, 9.404, 20.477], [7.263, 1.526, 16.383], [9.058, 0.327, 22.43], [2.132, 7.812, 20.217], [5.556, 8.301, 22.233], [5.152, 8.073, 16.64], [7.325, 9.475, 20.519], [5.559, 5.578, 22.428], [0.309, 4.197, 20.606], [7.306, 8.349, 24.192], [2.021, 1.239, 18.317], [7.308, 3.1, 24.194], [8.958, 6.737, 18.562], [0.305, 3.099, 24.191], [0.308, 4.467, 22.717], [9.059, 7.052, 23.821], [9.059, 5.579, 22.43], [1.853, 9.109, 18.654], [9.097, 2.843, 20.101], [7.472, 8.249, 11.598], [0.25, 9.471, 20.645], [7.443, 0.242, 18.427], [7.418, 4.223, 20.607], [5.957, 6.921, 12.378], [1.848, 2.932, 16.55], [6.854, 0.404, 14.778], [3.602, 6.793, 17.075], [0.693, 6.505, 17.015], [4.128, 7.188, 13.163], [8.531, 0.259, 14.216], [2.247, 1.535, 15.002], [3.772, 3.895, 17.07], [9.203, 3.05, 12.647], [3.908, 8.126, 14.886], [2.14, 6.077, 19.148], [1.813, 8.067, 16.35], [9.07, 4.19, 18.625], [5.811, 3.068, 16.787], [10.396, 9.381, 14.028], [9.194, 9.406, 18.563], [7.243, 1.752, 20.034], [3.682, 4.136, 13.862], [5.593, 9.289, 18.473], [5.257, 1.469, 18.311]]}, "run_times": ["melt and quench of 2 cells with the learned potential PET-MAD, 64 runs (169 atoms): 2,095 to 5,695 s each on 4 vCPUs (AMD EPYC, Intel Xeon).", "r²SCAN relaxation, 127 runs (169 atoms): 546 to 6,864 s each on 16 vCPUs (AMD EPYC, Intel Xeon).", "HSE06 single point, 4 runs (169 atoms): 672 to 1,962 s each on 16 vCPUs (AMD EPYC, Intel Xeon).", "r²SCAN relaxation, with no result as it passed its time limit: 21,604 s on 16 vCPUs (Intel Xeon)."]}